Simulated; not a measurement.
{"formula": "LaIr3", "space_group": "R-3m", "property": "an error bar on a formation energy", "method": {"name": "BEEF-vdW's ensemble, starting from the crystal as relaxed in r²SCAN", "program": "VASP 6.6.1", "settings": {"compare": "elements"}, "run_in": "BEEF-vdW", "as_run": ["Energies in BEEF-vdW, by VASP. Each spread is one standard deviation over its ensemble of functionals, with the structures and densities held.", "The crystal was relaxed again in BEEF-vdW, without spin, as its ground state had no moments, and its volume grew by 2.6%."], "by_quantity": ["formation energy: BEEF-vdW, with its ensemble's spread"], "in_general": "The crystal, its elements and competing phases are relaxed in BEEF-vdW, which has an ensemble of variants (Wellendorff et al., 2012). All variants are GGAs with the same dispersion, so their spread misses shared errors. Of our 124 nonmagnetic compounds, 65% had a measured enthalpy within one spread. BEEF-vdW's formation enthalpies averaged 0.18 eV per atom too shallow for insulators, 0.12 for carbides, nitrides and borides, and about right for intermetallics. VASP gives the energies, their parts, forces and stresses, and ASE makes the ensemble's members from the parts. Our own scripts step the structures to their minima, take differences between phases, and work out the members' spread and shares."}, "notes": ["Energies in BEEF-vdW, by VASP. Each spread is one standard deviation over its ensemble of functionals, with the structures and densities held.", "It wasn't set against any competing phase."], "structure": {"cell": {"a": 5.388, "c": 26.555}, "sites": [["La", "3a", 0, 0, 0], ["La", "6c", 0, 0, 0.1395], ["Ir", "3b", 0, 0, 0.5], ["Ir", "6c", 0, 0, 0.3313], ["Ir", "18h", 0.164, 0.836, 0.4133]], "relaxed_in": "r²SCAN", "starting_structure": "a calculated one from the Materials Project"}, "values": {"formation_energy_in_BEEF-vdW_in_eV_per_atom": -0.544, "spread_of_the_formation_energy_over_BEEF-vdW's_ensemble_in_eV_per_atom": 0.122}, "notes_on_the_results": {"notes": ["The crystal was relaxed again in BEEF-vdW, without spin, as its ground state had no moments, and its volume grew by 2.6%.", "Formation energy: −0.544 eV per atom, with a spread of 0.122, from double hcp La (space group P6_3/mmc) and fcc Ir (space group Fm-3m)."], "on_the_method": {"uncertainty_of_the_calculation": {"formation energy": "0.12 eV per atom"}}}, "run_times": {"this_calculation": ["VASP, BEEF-vdW single point, 2 runs (12 atoms): 39 s (25 k-points, light settings) and 5.7 min (242 k-points) on 16 vCPUs (AMD EPYC).", "The learned potential PET-OMat, finite-difference Hessian to precondition DFT's relaxation (12 atoms): 8 s on 4 vCPUs (Intel Xeon).", "VASP, BEEF-vdW relaxation (12 atoms, 108 k-points, 4 steps): 6.9 min on 16 vCPUs (AMD EPYC).", "VASP, BEEF-vdW single point with its error ensemble, 3 runs: from 21 s (1 atom, 19×19×19 k-mesh) to 4.4 min (12 atoms, 242 k-points) on 16 vCPUs (AMD EPYC), summing to 6.8 min.", "Together these used 5.4 vCPU-hours."]}}